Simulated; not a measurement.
{"formula": "Dy6FeTe2", "space_group": "P-62m", "property": "phonon spectrum", "method": {"name": "harmonic phonons by finite displacements in r²SCAN+rVV10", "program": "Our DFT code for the forces and phonopy 4.13 for the interpolation, with our own scripts for the force constants and sums", "known_error": "In our tests on crystals that r²SCAN makes magnetic metals, the highest optical frequency at Γ, without any longitudinal shift, was typically 4% from the measured one and at worst 19% (12 crystals), but it gave a stable ferromagnet (hcp Co) a large imaginary mode in two programs."}, "notes": ["The force constants are from frozen waves at 6 distinct wavevectors, on a superlattice that is at least 15 Å across.", "The electrons are smeared by 0.15 eV, which weakens any anomaly that comes from the Fermi surface.", "The sums over the modes are given whether or not the crystal survives to each temperature, and leave out anharmonicity, thermal expansion, the electrons' part and the spins' part.", "The sums also lack the part of the 4f electrons that are held in the core.", "The k-points can move a metal's low modes far: in our tests a denser mesh raised one by half in one metal, and made a large imaginary one real in another.", "An instability that the Fermi surface causes between the calculated wavevectors could be missed, as could a weak one to a uniform strain.", "The Debye temperature is that of a Debye spectrum with the same mean frequency, and can lie far from the usual one, which rests on the sound waves.", "The dispersion's lines are in the reciprocal axes of the conventional cell, and run from Γ up to the wave that doubles the primitive cell. A point with * is interpolated, which is least sure for the lowest branches, and can make a real mode imaginary.", "Our tests of these vibrations against measurement had no crystal with a partly filled 4f shell in the core.", "The values leave out spin–orbit coupling.", "The remaining notes are on the crystal's structure and ground state.", "Dy is calculated as trivalent, with its 4f electrons held in the core, so their moment and levels are left out. Its PAW file is pslibrary's, regenerated with an added f projector that was set by agreement with VASP.", "The ground state's values with spin–orbit coupling are our DFT code's without it, plus the changes that VASP finds in r²SCAN, since our DFT code can't add it with our PAW files that hold 4f electrons in the core.", "r²SCAN+rVV10 can give a metal moments that are too large, or that the real one lacks, and can choose the wrong order."], "caution": "Some of these results are doubtful; see the notes after them.", "values": {"has_imaginary_modes": false, "highest_frequency_cm-1": 215, "optical_frequencies_at_gamma_cm-1": [60, 60, 75, 75, 78, 78, 82, 85, 85, 94, 95, 95, 102, 102, 107, 120, 124, 124, 127, 132, 132, 152, 152, 202], "frequencies_at_zone_boundary_cm-1": {"M": [35, 37, 50, 54, 59, 61, 66, 73, 77, 78, 81, 88, 88, 91, 99, 106, 107, 110, 111, 116, 124, 133, 134, 137, 145, 149, 202], "L": [51, 59, 61, 74, 76, 76, 81, 82, 84, 86, 88, 94, 97, 98, 100, 101, 107, 114, 122, 124, 125, 126, 127, 132, 141, 144, 215], "A": [52, 52, 66, 72, 75, 75, 82, 82, 90, 90, 93, 94, 94, 100, 100, 100, 102, 117, 118, 120, 120, 128, 134, 134, 141, 141, 215]}, "dispersion_cm-1": {"(ζ, 0, 0)": {"ζ = 0": [0, 0, 0, 60, 60, 75, 75, 78, 78, 82, 85, 85, 94, 95, 95, 102, 102, 107, 120, 124, 124, 127, 132, 132, 152, 152, 202], "ζ = 1/4*": [19, 27, 38, 51, 61, 67, 71, 73, 81, 83, 84, 86, 88, 95, 98, 103, 105, 110, 118, 118, 124, 129, 133, 136, 149, 151, 202], "ζ = 1/2": [35, 37, 50, 54, 59, 61, 66, 73, 77, 78, 81, 88, 88, 91, 99, 106, 107, 110, 111, 116, 124, 133, 134, 137, 145, 149, 202]}, "(ζ, ζ, 0)": {"ζ = 0": [0, 0, 0, 60, 60, 75, 75, 78, 78, 82, 85, 85, 94, 95, 95, 102, 102, 107, 120, 124, 124, 127, 132, 132, 152, 152, 202], "ζ = 1/3*": [39, 39, 52, 55, 61, 61, 65, 65, 79, 82, 82, 88, 88, 92, 99, 104, 106, 106, 113, 113, 131, 131, 136, 136, 146, 146, 202], "ζ = 1/2": [35, 37, 50, 54, 59, 61, 66, 73, 77, 78, 81, 88, 88, 91, 99, 106, 107, 110, 111, 116, 124, 133, 134, 137, 145, 149, 202]}, "(0, 0, ζ)": {"ζ = 0": [0, 0, 0, 60, 60, 75, 75, 78, 78, 82, 85, 85, 94, 95, 95, 102, 102, 107, 120, 124, 124, 127, 132, 132, 152, 152, 202], "ζ = 1/4": [48, 48, 55, 55, 55, 75, 80, 82, 82, 87, 87, 90, 90, 93, 99, 99, 101, 116, 118, 126, 126, 126, 129, 129, 152, 152, 207], "ζ = 1/2": [52, 52, 66, 72, 75, 75, 82, 82, 90, 90, 93, 94, 94, 100, 100, 100, 102, 117, 118, 120, 120, 128, 134, 134, 141, 141, 215]}}, "density_of_states": {"bin_width_cm-1": 20, "percent_of_modes": [0, 2, 11, 16, 26, 17, 17, 7, 0, 0, 4]}, "mean_frequency_cm-1": 100, "mean_frequency_by_element_cm-1": {"Dy": 90, "Fe": 147, "Te": 107}, "debye_temperature_of_the_mean_frequency_K": 192, "widest_gap_cm-1": 49, "branch_groups": [{"branches": 26, "range_cm-1": [0, 153], "kinetic_energy_percent": {"Dy": 69, "Te": 23}}, {"branches": 1, "range_cm-1": [202, 215], "kinetic_energy_percent": {"Fe": 89, "Dy": 11}}], "zero_point_energy_meV_per_atom": 18.6, "vibrational_free_energy_meV_per_atom": {"50 K": 17, "100 K": 10, "200 K": -19, "298 K": -61, "600 K": -232, "1000 K": -519}, "vibrational_entropy_J_per_K_mol_atoms": {"50 K": 7.7, "100 K": 19.8, "200 K": 35.5, "298 K": 45.1, "600 K": 62.3, "1000 K": 75.0}, "isochoric_heat_capacity_J_per_K_mol_atoms": {"50 K": 13.5, "100 K": 20.8, "200 K": 23.8, "298 K": 24.4, "600 K": 24.8, "1000 K": 24.9}, "isochoric_specific_heat_at_298_K_J_per_g_K": 0.171, "mean_on_site_force_constant_N_per_m": {"Dy": 85, "Fe": 80, "Te": 90}, "rms_displacement_along_one_axis_at_298_K_Å": {"Dy": 0.092, "Fe": 0.114, "Te": 0.087}, "rms_displacement_along_one_axis_at_0_K_Å": {"Dy": 0.036, "Fe": 0.05, "Te": 0.037}, "rms_displacement_by_axis_at_298_K_Å": {"Dy": {"c": 0.097, "perpendicular to c": 0.09}, "Fe": {"c": 0.083, "perpendicular to c": 0.127}, "Te": {"c": 0.087, "perpendicular to c": 0.087}}}, "structure": {"cell": {"a": 8.253, "c": 3.996}, "sites": [["Dy", "3f", 0.4004, 0, 0], ["Dy", "3g", 0.7622, 0, 0.5], ["Fe", "1a", 0, 0, 0], ["Te", "2d", "1/3", "2/3", 0.5]], "relaxed_in": "r²SCAN+rVV10", "starting_structure": "a measured one from the Crystallography Open Database"}, "ground_state": {"method": "r²SCAN+rVV10", "program": "our DFT code", "energy_above_hull_meV_per_atom": 3, "magnetic_order_without_4f_moments": "ferromagnetic"}, "notes_on_the_results": {"notes": ["Those differ slightly, which adds to the error of any difference between the runs, and can by itself fail a check.", "The zone's boundary is listed only where a wave doubles the cell. The softest mode there has 76% of its kinetic energy on Dy and 15% on Te, and moves the atoms mostly perpendicular to c.", "The forces are those of its calculated ferromagnetic order at 0 K.", "The remaining notes are on the crystal's structure and ground state.", "Its lanthanide's own metal may have a lower magnetic order or stacking than we have counted, which could raise the energy above the hull slightly."]}, "run_times": {"this_property": ["Our DFT code, r²SCAN+rVV10 single point, 29 runs (spin-polarised): from 64 s (9 atoms, 576 k-points) to 15 min (18 atoms, 288 k-points) on 16 vCPUs, summing to 4.3 h.", "Our DFT code, r²SCAN+rVV10 single point, 11 runs (36 atoms, 144 k-points, spin-polarised): 76 min to 2.5 h each on 16 vCPUs, summing to 20 h.", "phonopy, phonon spectrum and thermal properties from given force constants (9 atoms): 3 s on 4 vCPUs (AMD EPYC).", "phonopy, phonon density of states from given force constants (9 atoms): 2 s on 4 vCPUs (AMD EPYC).", "phonopy, phonon dispersion from given force constants (9 atoms): 2 s on 4 vCPUs (AMD EPYC).", "Together these used 386 vCPU-hours."]}}